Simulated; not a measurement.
{"formula": "Ca2MnGaO5", "space_group": "Pnma", "property": "lattice thermal conductivity", "of": {"temperature_K": 600}, "method": {"name": "the phonons' Boltzmann equation with three-phonon, four-phonon and isotope scattering but none by electrons or spins, and wave-like tunnelling between branches, on forces from r²SCAN+U", "program": "The DFT code, phono3py 4.13 and FourPhonon 1.3, with our own scripts for the force constants", "known_error": "In our test on six metals, against the lattice's part in published calculations that have the electrons' scattering, three came within 15% and three were about 2 to 4 times too high, and four carbides and nitrides that we checked for their high values were 4 to 9 times too high."}, "notes": ["The crystal is taken as perfectly ordered, and any mixing of its elements on one kind of site, as in a solid solution, would usually lower the conductivity, and greatly if their masses differ widely.", "The conductivity is a mean over directions, for the perfect lattice as it is at 0 K, whether or not that survives to this temperature.", "The force constants were fitted to the forces in 40 randomly displaced supercells, without the long-range forces of Born charges, which need a gap.", "The forces are those of the ferromagnetic state that was calculated, at 0 K. Heat that the spins carry is left out, and so is their scattering of phonons. That scattering would lower the lattice's part, above all where the spins are disordered.", "The strongest bonds set the cubic forces' share, which says little of a loosely held atom.", "The carriers' medians are weighted by the heat that each mode carries, and that of the free path needn't be the product of the other two. These medians follow whichever modes still carry the heat, so more scattering can raise them.", "Branches are counted from the lowest at each wavevector.", "The phonons' mesh has 147 wavevectors, and a listed mode's share of the heat is that of all its equivalent wavevectors together. The modes nearest Γ also stand for the longer waves that the mesh misses, so their shares, and those of the lowest frequencies, depend on the mesh.", "Tunnelling between branches is in the conductivity, and is left out of the shares of the heat and of the medians.", "An element's sites are numbered in the order in which the structure lists them.", "The heat capacity and the diffusivity too are the vibrations' alone.", "The supercells' electrons are smeared by 0.2 eV, which weakens any anomaly that comes from the Fermi surface.", "Wavevectors q are in the reciprocal axes of the conventional cell.", "The remaining notes are on the crystal's structure and ground state.", "r²SCAN+U can choose the wrong magnetic order, or give one to a crystal that really has none."], "caution": "Some of these results are doubtful; see the notes after them.", "values": {"conductivity_W_per_m_K": 2.4, "conductivity_by_axis_W_per_m_K": {"a": 2.5, "b": 2.1, "c": 2.5}, "isotopically_pure_conductivity_W_per_m_K": 2.4, "conductivity_in_100_nm_grains_W_per_m_K": 2.2, "conductivity_by_axis_within_one_100_nm_grain_W_per_m_K": {"a": 2.3, "b": 1.9, "c": 2.3}, "frequency_below_which_heat_is_carried_in_100_nm_grains_cm-1": {"50%": 81, "90%": 402}, "percent_of_heat_by_the_lowest_three_branches_in_100_nm_grains": 44, "lattice_thermal_diffusivity_mm2_per_s": 0.74, "isochoric_heat_capacity_MJ_per_m3_K": 3.17, "heat_carriers": {"median_free_path_nm": 7.5, "median_speed_km_per_s": 3.4, "median_lifetime_ps": 2.2, "percent_of_heat_capacity_that_carries_half_the_heat": 0.67}, "frequency_below_which_heat_is_carried_cm-1": {"50%": 76, "90%": 365}, "percent_of_heat_by_frequency_cm-1": {"0 to 50": 31, "50 to 100": 35, "100 to 150": 9, "150 to 200": 5, "200 to 250": 4, "250 to 300": 3, "300 to 350": 2, "350 to 400": 2, "400 to 450": 3, "450 to 500": 2, "over 500": 4}, "percent_of_heat_by_branch": {"1": 18, "2": 18, "3": 13, "4": 6, "5": 10, "6": 2, "7 to 108": 32}, "modes_that_carry_the_most_heat": [{"branch": 1, "at": "q = (0, 1/3, 0)", "equivalent_wavevectors": 2, "frequency_cm-1": 29, "speed_km_per_s": 4.0, "lifetime_ps": 16, "percent_of_heat": 3.7}, {"branch": 2, "at": "q = (0, 0, 1/7)", "equivalent_wavevectors": 2, "frequency_cm-1": 34, "speed_km_per_s": 3.9, "lifetime_ps": 12, "percent_of_heat": 3.4}, {"branch": 2, "at": "q = (0, 1/3, 0)", "equivalent_wavevectors": 2, "frequency_cm-1": 30, "speed_km_per_s": 3.9, "lifetime_ps": 14, "percent_of_heat": 3.4}, {"branch": 5, "at": "q = (0, 1/3, 1/7)", "equivalent_wavevectors": 4, "frequency_cm-1": 80, "speed_km_per_s": 6.2, "lifetime_ps": 2.6, "percent_of_heat": 3.0}, {"branch": 3, "at": "q = (0, 0, 1/7)", "equivalent_wavevectors": 2, "frequency_cm-1": 58, "speed_km_per_s": 6.1, "lifetime_ps": 4.1, "percent_of_heat": 2.7}, {"branch": 1, "at": "q = (1/7, 0, 0)", "equivalent_wavevectors": 2, "frequency_cm-1": 33, "speed_km_per_s": 3.6, "lifetime_ps": 11, "percent_of_heat": 2.7}, {"branch": 1, "at": "q = (0, 0, 1/7)", "equivalent_wavevectors": 2, "frequency_cm-1": 32, "speed_km_per_s": 3.6, "lifetime_ps": 11, "percent_of_heat": 2.6}, {"branch": 2, "at": "q = (1/7, 1/3, 0)", "equivalent_wavevectors": 4, "frequency_cm-1": 44, "speed_km_per_s": 3.8, "lifetime_ps": 5.9, "percent_of_heat": 2.5}], "heat_capacity_weighted_anharmonic_linewidth_percent_of_frequency": 6.4, "cubic_forces_at_classical_thermal_displacements_percent_of_harmonic": 26, "four_phonon_percent_of_heat_carrying_phonons_scattering": 11, "tunnelling_percent_of_conductivity": 40}, "structure": {"cell": {"a": 5.322, "b": 14.975, "c": 5.541}, "sites": [["Ca", "8d", 0.019, 0.1099, 0.4753], ["Mn", "4a", 0, 0, 0], ["Ga", "4c", 0.0459, 0.25, 0.9343], ["O", "4c", 0.3973, 0.25, 0.8756], ["O", "8d", 0.0346, 0.644, 0.9264], ["O", "8d", 0.236, 0.5149, 0.2686]], "relaxed_in": "r²SCAN+U (U = 1.7 eV on Mn)", "starting_structure": "a calculated one from the Materials Project"}, "ground_state": {"method": "r²SCAN+U", "program": "dft", "energy_above_hull_meV_per_atom": 0, "magnetic_order": "ferromagnetic", "kind_of_order_is_decided_in_this_method": false}, "notes_on_the_results": {"notes": ["In r²SCAN+U the crystal has no gap, or one of under 0.1 eV. Heat that electrons carry, which is most of a good metal's, is left out, and so is their scattering of phonons. In our test, InAs, InSb and black phosphorus, whose calculated gaps are under 0.1 eV, came within 13% of their measured conductivities. Cu, TiC and θ-TaN came within 15% of the lattice's part in published calculations that have that scattering, but W was 4 times as high. Al was about 2 to 3.5 times as high as published even without it. TiN, HfN, TaC and NbC, which were checked for their high values, were 4 to 9 times as high as published lattice parts.", "The conductivity would be 8% higher without four-phonon scattering, and 1% lower in the relaxation-time approximation.", "Our own correction for the longest sound waves, which phono3py's mesh samples poorly, gives 10% of the conductivity.", "The grains' walls are taken to scatter every phonon. The conductivity in grains includes 0.95 W/(m K) of tunnelling, which was calculated again with the walls' scattering added to the modes' widths. The values by axis within one grain include tunnelling.", "Tunnelling isn't calculated again for the mean values without four-phonon scattering and with one isotope of each element, but is held at 0.95 W/(m K).", "By the fitted force constants, the lowest optical mode at Γ is 75 cm⁻¹, moving the atoms mostly along a, with 44% of its kinetic energy on Ca, 32% on Mn and 24% on O (19% on O3); and the lowest mode of the waves that double the cell, at q = (0, 1/2, 0), is 44 cm⁻¹, moving the atoms mostly along a, with 31% of its kinetic energy on Ca, 27% on O (12% on O3), 22% on Ga and 21% on Mn. A mode can be low because its atoms are heavy, so these shares needn't show which atom is held most loosely.", "At 600 K its phonons are strongly damped. Heat then also shifts their frequencies, which is left out, and can change the value by a third or more.", "A separate calculation of its harmonic spectrum, by frozen waves, found no imaginary mode at its own wavevectors.", "The remaining notes are on the crystal's structure and ground state.", "The magnetic order is undecided, since the lowest states are too close to rank with confidence.", "The crystal comes out as a metal with its U, which suits insulators: a U favours moments, and an order of charges or orbitals that would open a gap can be missed."]}, "run_times": {"this_property": ["Drawing of randomly displaced supercells: 2 s on 4 vCPUs (AMD EPYC).", "r²SCAN+U single point, 42 runs (spin-polarised): from 1.8 min (108 atoms, 16 k-points) to 9.3 min (180 atoms, 20 k-points) on 16 vCPUs, summing to 3.3 h.", "r²SCAN+U single point, 2 runs (180 atoms, 3×3×3 k-mesh, spin-polarised): 7.6 to 8.1 min each on 32 vCPUs (AMD EPYC).", "phono3py and FourPhonon, phonon Boltzmann transport with three-phonon scattering and randomly sampled four-phonon processes, after a fit of force constants to given forces (36 atoms, 147 three-phonon q-points): 9.8 min on 16 vCPUs (AMD EPYC).", "Together these used 64 vCPU-hours."]}}